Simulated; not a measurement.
{"formula": "Sr6PdPt", "space_group": "Amm2", "property": "electric field gradients and quadrupole couplings", "method": {"name": "r²SCAN+rVV10", "program": "our DFT code", "known_error": "These runs use's own PAW data, which differ from the ground state's."}, "notes": ["The gradients are for atoms at rest. Vzz is the tensor's principal value of largest size. A coupling is the size of eQVzz/h, for the isotope's tabulated quadrupole moment Q (Stone, IAEA, INDC(NDS)-0833, 2021). A site's number counts its element's sites in the structure's order.", "Spin–orbit coupling is left out, which can move the gradients at and beside Pt. In our tests it moved some heavy elements' by next to nothing, and Bi's in Bi₂Se₃ by over half.", "We haven't compared a gradient at Pt with measurement, so the known error doesn't cover it."], "caution": "Some of these results are doubtful; see the notes after them.", "structure": {"cell": {"a": 10.134, "b": 4.281, "c": 14.021}, "sites": [["Sr", "2a", 0, 0, 0], ["Sr", "2b", 0.5, 0, 0.1706], ["Sr", "4c", 0.1827, 0, 0.7332], ["Sr", "4c", 0.3232, 0, 0.4334], ["Pd", "2a", 0, 0, 0.3416], ["Pt", "2b", 0.5, 0, 0.8247]], "relaxed_in": "r²SCAN+rVV10", "starting_structure": "a calculated one from the Open Quantum Materials Database"}, "values": {"sites": {"Sr1": {"Vzz_1e21_V_per_m2": 4.46, "asymmetry": 0.06, "isotope": "87Sr", "quadrupole_coupling_size_MHz": 32.9, "highest_NQR_line_MHz": 5.48}, "Sr2": {"Vzz_1e21_V_per_m2": 5.01, "asymmetry": 0.1, "isotope": "87Sr", "quadrupole_coupling_size_MHz": 37.0, "highest_NQR_line_MHz": 6.16}, "Sr3": {"Vzz_1e21_V_per_m2": 2.07, "asymmetry": 0.26, "isotope": "87Sr", "quadrupole_coupling_size_MHz": 15.3, "highest_NQR_line_MHz": 2.53}, "Sr4": {"Vzz_1e21_V_per_m2": 3.15, "asymmetry": 0.32, "isotope": "87Sr", "quadrupole_coupling_size_MHz": 23.2, "highest_NQR_line_MHz": 3.84}, "Pd": {"Vzz_1e21_V_per_m2": 4.2, "asymmetry": 0.91, "isotope": "105Pd", "quadrupole_coupling_size_MHz": 67.1, "highest_NQR_line_MHz": 18.0}, "Pt": {"Vzz_1e21_V_per_m2": -11.7, "asymmetry": 0.88, "Vzz_axis": "along a"}}}, "ground_state": {"method": "r²SCAN+rVV10", "program": "our DFT code", "energy_above_hull_meV_per_atom": 19, "magnetic_order": null}, "notes_on_the_results": {"notes": ["By Löwdin's projections in our DFT code, Pt's d orbitals hold 9.19 electrons, and dxy + dx²−y² − (dxz + dyz)/2 − dz² is 0.00, with z along the axis of Vzz. These counts move charge from anions to cations, so they compare only between sites with like neighbours, and to about 0.03 electron. A positive imbalance makes Vzz more positive, but uneven p orbitals, which aren't counted, often outweigh it.", "The gradient at Pd and Pt is what is left of large parts that cancel. In our repeats of gradients over 0.3 × 10²¹ V/m² that passed our other checks, our DFT code's and VASP's sizes differed by over a quarter at 3 of 36 sites of Pd.", "At Sr1, Sr2, Sr3, Sr4 and Pd, a coarser mesh of k-points may change the gradient by up to a quarter, or by 0.04 × 10²¹ V/m² where it is small.", "Where the asymmetry is near 1, Vzz's sign and axis say little."]}, "run_times": {"this_property": ["Our DFT code, r²SCAN+rVV10 single point with electric field gradients (8 atoms, 1,280 k-points): 3.5 min on 4 vCPUs (Intel Xeon).", "Our DFT code, r²SCAN+rVV10 single point with electric field gradients on a coarser k-mesh as a check (8 atoms, 600 k-points): 2.8 min on 4 vCPUs (Intel Xeon).", "Our DFT code, r²SCAN+rVV10 single point (8 atoms, 288 k-points): 20 s on 16 vCPUs (AMD EPYC).", "Together these used 30 vCPU-minutes."]}}